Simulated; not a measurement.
{"fragment": "CN", "formula": "CN", "face": "Rh(100)", "about": "Part of a network of reactions for the thermal atomic layer deposition of Rh on itself. The slab was cut from the crystal at rev-vdW-DF2's lattice (a = 3.811 Å), and is 7.6 Å thick, with its lowest 60% of atoms held. In rev-vdW-DF2 its surface energy is 14% above that of the lowest face that was tried, (111). In rev-vdW-DF2's tests of this slab with Cl, CO and an adatom, a finer k-mesh than the energies' moved an energy of adsorption by up to 0.01 eV (0.6%), a wider cell (where the site was the same) by 0.007 eV (0.4%), and more held layers by 0.02 eV (1.1%), where the percentages are of those energies' mean size.", "method": "Plane-wave PAW DFT. rev-vdW-DF2 made the structures and vibrations, from starts that learned potentials proposed, and r²SCAN+rVV10, optB88-vdW and RPBE are single points on those structures. optB88-vdW is close kin to rev-vdW-DF2, so their agreement shows little, and RPBE has no dispersion, so it binds large fragments too weakly. A star marks what is adsorbed. Each fragment is alone in its cell on a clean face, where a film that grows is crowded and rough. Energies are electronic, with no zero-point energy unless they say so. The slab is Rh80, with its lowest 48 atoms held, in a cell of 1.16 nm² by 22.5 Å, with a dipole correction. Its k-mesh is 2×2 shifted for structures and 3×3 for energies, which are extrapolated from a Gaussian smearing of 0.2 eV. Each energy had a search for lower electronic states. rev-vdW-DF2's also tested for a magnet, and the other methods have spin only where it found one. Free molecules and solids were relaxed in rev-vdW-DF2 too, in cells and meshes of their own, and each method has one cutoff for them and the slab. Atoms count as bonded within 1.22 times the sum of their covalent radii plus 0.1 Å, and hollows of different stacking aren't told apart. Wavenumbers are with the slab held still, so by the reduced mass the stretch of a bond to one of its atoms is too low, by up to about half where that atom is much the lighter.", "search": "The learned potential PET-MAD relaxed 40 starts, which were made by docking it at random sites. It then tried 16 changes to the lowest. Another learned potential relaxed 48 more starts. DFT relaxed 1 of the proposed structures.", "known_errors": ["Against 9 binding energies of H, O and small molecules on Ru, Rh and Ir, derived from measurements, the mean absolute error was 0.33 eV (29% of the mean size) in rev-vdW-DF2, 0.49 (43%) in r²SCAN+rVV10, 0.33 (29%) in optB88-vdW and 0.29 (25%) in RPBE. In rev-vdW-DF2, all of them were too strong. RPBE's error is mostly that of NH₃ and two alkanes, which it binds too weakly or not at all. In rev-vdW-DF2, 7 differences between them of over 0.2 eV (0.61 on average) were 25% off, and 100% had the right sign. So rev-vdW-DF2 missed our pass mark (0.2 eV and 25%, with differences under 50% off and 85% right in sign). Trends between faces are barely tested. No measured case had a halogen, a precursor or a large ligand, or was on Mo or a compound.", "A random 75 early fragments were searched again, about three times as hard and from another seed. In rev-vdW-DF2 that found a state over 0.1 eV lower (3% of a mean formation energy) in 6 of them, by at most 0.8 eV. The larger ones among them had had about 50 to 65 starts on PET-MAD, where later ones have 112."], "formation_energy_eV": {"reaction": "CH4(g) + NH3(g) → CN* + 3.5 H2(g)", "rev-vdW-DF2": 1.44, "r²SCAN+rVV10": 1.53, "optB88-vdW": 1.44, "RPBE": 2.12, "range": "0.68 eV, 42% of their mean size (0.09 eV without RPBE)", "signs": "agree"}, "in_rev-vdW-DF2": {"bonded": "C to 4 Rh; N to 2 Rh", "bonds_to_the_slab_Å": {"C1–Rh(s)": [2.0, 2.0, 2.46, 2.46], "N2–Rh(s)": [2.1, 2.1]}, "own_bonds_Å": {"C1–N2": 1.27}, "bader_charge_e": -0.66, "bader_charges_e": {"C1": 0.41, "N2": -1.07}, "work_function_eV": {"clean": 5.37, "with_it": 5.54}, "d_band_centre_of_the_bonded_atoms_when_clean_eV": -1.69, "largest_move_of_a_slab_atom_Å": 0.11, "wavenumbers_cm-1": "215 313 325 377 405 1428", "structure_Å": "C1 0.00 0.00 1.11; N2 0.00 -1.19 1.55; Rh(s) 1.40 -1.74 0.09; Rh(s) 1.37 1.04 0.09; Rh(s) -1.40 -1.74 0.09; Rh(s) -1.37 1.04 0.09"}, "run_times": ["a search for a fragment's poses with the learned potential PET-MAD (82 atoms): 172 s on 16 vCPUs (AMD EPYC).", "relaxations with a learned potential, and not DFT (82 atoms): 6 s on one shared H100.", "rev-vdW-DF2 relaxation of a slab, 2 runs (80 to 82 atoms): 67 to 154 s each on 16 vCPUs (Intel Xeon).", "rev-vdW-DF2 single point on a slab, with a search for lower electronic states, 3 runs (80 to 82 atoms): 26 to 752 s each on 16 vCPUs (AMD EPYC, Intel Xeon).", "r²SCAN+rVV10 single point on a slab, with a search for lower electronic states, 2 runs (80 to 82 atoms): 309 to 377 s each on 16 vCPUs (Intel Xeon).", "optB88-vdW single point on a slab, with a search for lower electronic states, 2 runs (80 to 82 atoms): 54 to 98 s each on 16 vCPUs (AMD EPYC, Intel Xeon).", "RPBE single point on a slab, with a search for lower electronic states, 2 runs (80 to 82 atoms): 41 to 133 s each on 16 vCPUs (Intel Xeon).", "rev-vdW-DF2 force constants of an adsorbate by finite differences in the DFT code (82 atoms): 850 s on 16 vCPUs (Intel Xeon)."]}